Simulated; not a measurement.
{"material": "P4/mmm MnIr(110) on Fm-3m Co₂MnSi(110)", "family": "joints between two conductors", "design": {"substrate": "Co2MnSi", "film": "MnIr", "fit": 1}, "method": "One abrupt interface between two stoichiometric slabs in vacuum, at 0 K, with the film strained to the substrate. Indices are on the axes of each space group's standard setting. Each crystal was relaxed beforehand in r²SCAN+rVV10 in VASP. The learned potential PET-MAD ranked its faces and endings, and with D3 chose the arrangement, and but for magnetic metals and some other magnets set the film's thinning and inner displacements and each slab's far face, which DFT holds as they are. r²SCAN+rVV10 in our DFT code (PAW, 480 eV, dipole correction) relaxed up to 6 Å on each side of the interface, and the same atoms of each slab alone, for up to three pairs of endings. The values are those of the pair with the highest work of separation less the cost of its two cuts, which is the potential's less what the bare slabs gain in DFT.", "check_against_measurements": {"summary": "The works were compared with published values for 30 pairs. The 6 pairs of solid elements, whose values rest on estimated surface energies, were 0.27 J/m² off (root mean square), but the 24 of a metal on a carbide, nitride or boride, mostly measured as liquid drops and then raised by 28% (the median by which the solid metals' calculated surface energies exceed their liquids' measured surface tensions), were 1.3 J/m² too high on average, and their differences hardly beat predicting none (1.15 against 1.26 J/m²). The work functions of 41 faces, nearly all of elements, were 0.31 eV off, and 0.11 eV too low on average. Works between other compounds, and the distance, are unchecked. About a fifth of the library was added after this comparison: most of its magnets, ordered alloys and semimetals, every crystal of over 24 atoms, and those with Pr, Nd or a noble gas.", "properties": {"work of separation": {"bar": "missed, with an error in a change of 1.18 J/m², against a bar of 0.45 and 1.44 for predicting no change", "least_change_taken_as_resolved": "1.45 J/m²"}, "contact potential": {"bar": "missed, with an error in a change of 0.41 eV, against a bar of 0.30 and 0.82 for predicting no change", "least_change_taken_as_resolved": "0.45 eV"}}}, "warnings": ["r²SCAN often makes a magnetic metal's moments too large, as it may MnIr's.", "Only one relative direction of the two magnets' spins was tried.", "Nothing tests how far the two crystals would react in time, or whether this interface could be grown. Other faces, endings or oxygen contents can give very different values."], "substrate": {"formula": "Co2MnSi", "space_group": "Fm-3m", "lattice_lengths_A": [5.573, 5.573, 5.573], "face": "(110)", "cells_in_the_ending": 1, "outer_planes_before_relaxing": "Co₂MnSi, Co₂MnSi at 2.0 Å", "on_the_relaxed_bare_face": "each element's outermost atom lies at a depth of 0.0 Å for Mn, 0.1 Å for Co and 0.2 Å for Si", "bare_work_function_eV": 4.78}, "film": {"formula": "MnIr", "space_group": "P4/mmm", "lattice_lengths_A": [2.728, 2.728, 3.598], "face": "(110)", "cells_in_the_ending": 1, "outer_planes_before_relaxing": "MnIr, MnIr at 1.9 Å", "on_the_relaxed_bare_face": "each element's outermost atom lies at a depth of 0.0 Å for Mn and 0.1 Å for Ir", "note": "The lattice lengths are the unstrained crystal's, and the bare levels the strained film's.", "bare_work_function_eV": 4.83}, "fit": "3 cells of MnIr(110) on 2 of Co₂MnSi(110), with [1-10] along [1-10], in 43.9 Å² and 84 atoms; the film is strained by +3.3% and +2.1% in the plane and −3.0% along its normal", "values": {"work_of_separation_J_per_m2": 4.6, "shortest_distance_across_A": 2.38, "contact_potential_eV": 0.05}, "standard_errors": {}, "definitions": {"work_of_separation_J_per_m2": "The energy to part the interface into two relaxed slabs, with the film still strained.", "shortest_distance_across_A": "The shortest distance between an atom of the substrate and one of the film.", "contact_potential_eV": "The film's work function less the substrate's, on the bare faces that join."}, "search": ["the learned potential PET-MAD, with D3's dispersion, relaxed 32 placings, and has a work of separation of 5.24 J/m² for this one", "Co₂MnSi ends, before relaxing and in one cell of its face, in Co₂MnSi, Co₂MnSi at 2.0 Å", "MnIr ends, before relaxing and in one cell of its face, in MnIr, MnIr at 1.9 Å", "MnIr's (110) is (100) on the fcc-like axes that are often used for it", "the potential has no spin, and was given Ni in place of Co and V in place of Mn", "in the search, ferromagnetic Co₂MnSi kept its bulk's structure throughout", "in the search, magnetic MnIr kept its bulk's structure throughout"], "other_endings": [], "bonding": "shortest distance across 2.38 Å (Mn–Co, the film's atom first); contacts within 1.17 times their covalent radii and 0.7 Å of both atoms' shortest: Mn–Co 9.1 per nm² at 2.38–2.57 Å, Ir–Mn 6.8 per nm² at 2.40–2.75 Å, Ir–Si 4.6 per nm² at 2.44 Å, Ir–Co 9.1 per nm² at 2.56–2.78 Å, Mn–Mn 9.1 per nm² at 2.62–3.09 Å, Mn–Si 4.6 per nm² at 2.67–2.68 Å", "magnetism": ["bulk MnIr is antiferromagnetic, with 3.4 µB on Mn, which came lowest from 6 collinear starts in VASP's r²SCAN before it was relaxed, by 252 meV for each magnetic atom; longer and non-collinear orders weren't tried, and the real crystal's may differ", "in our DFT code's spheres, which differ from VASP's, its magnetic atoms nearest the interface have 3.4 to 3.5 µB on Mn, against 4.0 µB on Mn at the bare face; inside the slab they have 3.4 µB on Mn", "MnIr's cells are counted as magnetic ones, and its slab's moments needn't cancel", "with spins started as in the bulk, the joined cell has 62.6 µB, and its parts 64.5"], "moments_of_the_structures_atoms_bohr_magnetons": [1.31, 1.32, 3.42, -0.09, 1.11, 1.11, 3.04, -0.07, 1.08, 1.08, 3.07, -0.07, 1.09, 1.09, 3.06, -0.06, 1.07, 1.08, 3.04, -0.07, 1.26, 1.14, 3.34, -0.06, 1.32, 1.31, 3.42, -0.09, 1.11, 1.11, 3.04, -0.07, 1.08, 1.08, 3.07, -0.07, 1.09, 1.09, 3.02, -0.06, 1.08, 1.07, 3.04, -0.07, 1.14, 1.26, 3.01, -0.06, 0.17, -3.93, 3.56, 0.12, 0.06, -3.45, 3.52, -0.12, -0.07, -3.49, 3.53, 0.09, 0.16, -3.94, 3.56, 0.12, 0.07, -3.45, 3.52, -0.09, -0.08, -3.46, 3.37, 0.02, 0.17, -3.94, 3.56, 0.12, 0.06, -3.45, 3.52, -0.12, -0.07, -3.46, 3.37, 0.09], "structure": {"cell_A": [[3.941, 0.0, 0.0], [0.0, 11.146, 0.0], [0.0, 0.0, 34.56]], "symbols": "Co Co Mn Si Co Co Mn Si Co Co Mn Si Co Co Mn Si Co Co Mn Si Co Co Mn Si Co Co Mn Si Co Co Mn Si Co Co Mn Si Co Co Mn Si Co Co Mn Si Co Co Mn Si Ir Mn Mn Ir Ir Mn Mn Ir Ir Mn Mn Ir Ir Mn Mn Ir Ir Mn Mn Ir Ir Mn Mn Ir Ir Mn Mn Ir Ir Mn Mn Ir Ir Mn Mn Ir", "substrate_atoms": 48, "positions_from_the_learned_potential_A": [[0.0, 4.18, 6.62], [0.0, 1.39, 6.62], [1.97, 2.79, 6.62], [1.97, 0.0, 6.62], [1.97, 1.39, 8.59], [1.97, 4.18, 8.59], [0.0, 0.0, 8.59], [0.0, 2.79, 8.59], [0.0, 4.18, 10.56], [0.0, 1.39, 10.56], [1.97, 2.79, 10.56], [1.97, 0.0, 10.56], [1.97, 1.39, 12.53], [1.97, 4.18, 12.53], [0.0, 0.0, 12.53], [0.0, 2.79, 12.53], [0.0, 4.18, 14.5], [0.0, 1.39, 14.5], [1.97, 2.79, 14.5], [1.97, 0.0, 14.5], [1.97, 1.39, 16.47], [1.97, 4.18, 16.47], [0.0, 0.0, 16.47], [0.0, 2.79, 16.47], [0.0, 9.75, 6.62], [0.0, 6.97, 6.62], [1.97, 8.36, 6.62], [1.97, 5.57, 6.62], [1.97, 6.97, 8.59], [1.97, 9.75, 8.59], [0.0, 5.57, 8.59], [0.0, 8.36, 8.59], [0.0, 9.75, 10.56], [0.0, 6.97, 10.56], [1.97, 8.36, 10.56], [1.97, 5.57, 10.56], [1.97, 6.97, 12.53], [1.97, 9.75, 12.53], [0.0, 5.57, 12.53], [0.0, 8.36, 12.53], [0.0, 9.75, 14.5], [0.0, 6.97, 14.5], [1.97, 8.36, 14.5], [1.97, 5.57, 14.5], [1.97, 6.97, 16.47], [1.97, 9.75, 16.47], [0.0, 5.57, 16.47], [0.0, 8.36, 16.47], [2.76, 1.86, 27.94], [0.79, 0.01, 27.94], [2.76, 0.01, 26.07], [0.79, 1.86, 26.07], [2.76, 1.86, 24.2], [0.79, 0.01, 24.2], [2.76, 0.01, 22.32], [0.79, 1.86, 22.32], [2.76, 1.86, 20.45], [0.79, 0.01, 20.45], [2.76, 0.01, 18.58], [0.79, 1.86, 18.58], [2.76, 5.58, 27.94], [0.79, 3.72, 27.94], [2.76, 3.72, 26.07], [0.79, 5.58, 26.07], [2.76, 5.58, 24.2], [0.79, 3.72, 24.2], [2.76, 3.72, 22.32], [0.79, 5.58, 22.32], [2.76, 5.58, 20.45], [0.79, 3.72, 20.45], [2.76, 3.72, 18.58], [0.79, 5.58, 18.58], [2.76, 9.3, 27.94], [0.79, 7.44, 27.94], [2.76, 7.44, 26.07], [0.79, 9.3, 26.07], [2.76, 9.3, 24.2], [0.79, 7.44, 24.2], [2.76, 7.44, 22.32], [0.79, 9.3, 22.32], [2.76, 9.3, 20.45], [0.79, 7.44, 20.45], [2.76, 7.44, 18.58], [0.79, 9.3, 18.58]], "relaxed_positions_A": [[0.0, 4.18, 6.62], [0.0, 1.39, 6.62], [1.97, 2.79, 6.62], [1.97, 0.0, 6.62], [1.97, 1.39, 8.59], [1.97, 4.18, 8.59], [0.0, 0.0, 8.59], [0.0, 2.79, 8.59], [0.0, 4.18, 10.56], [0.0, 1.39, 10.56], [1.97, 2.79, 10.56], [1.97, 0.0, 10.56], [1.98, 1.39, 12.54], [1.97, 4.18, 12.53], [0.01, -0.0, 12.53], [0.0, 2.78, 12.53], [-0.02, 4.2, 14.47], [0.04, 1.38, 14.51], [1.98, 2.78, 14.5], [2.02, -0.0, 14.55], [2.16, 1.44, 16.52], [1.85, 4.18, 16.44], [0.22, 0.0, 16.56], [0.0, 2.83, 16.36], [0.0, 9.75, 6.62], [0.0, 6.97, 6.62], [1.97, 8.36, 6.62], [1.97, 5.57, 6.62], [1.97, 6.97, 8.59], [1.97, 9.75, 8.59], [0.0, 5.57, 8.59], [0.0, 8.36, 8.59], [0.0, 9.75, 10.56], [0.0, 6.97, 10.56], [1.97, 8.36, 10.56], [1.97, 5.57, 10.56], [1.97, 6.97, 12.53], [1.98, 9.76, 12.54], [-0.0, 5.57, 12.51], [0.0, 8.37, 12.53], [0.04, 9.77, 14.51], [-0.02, 6.95, 14.47], [1.98, 8.37, 14.5], [1.94, 5.57, 14.49], [1.85, 6.96, 16.44], [2.16, 9.71, 16.52], [-0.19, 5.57, 16.5], [0.0, 8.32, 16.36], [2.7, 1.86, 27.97], [0.73, 0.0, 27.97], [2.7, 0.0, 26.1], [0.73, 1.86, 26.1], [2.7, 1.86, 24.23], [0.73, 0.0, 24.23], [2.68, 0.0, 22.33], [0.71, 1.85, 22.33], [2.64, 1.86, 20.41], [0.66, 0.0, 20.43], [2.54, 0.0, 18.61], [0.63, 1.88, 18.52], [2.7, 5.58, 27.97], [0.73, 3.72, 27.97], [2.7, 3.72, 26.1], [0.73, 5.58, 26.1], [2.7, 5.58, 24.23], [0.73, 3.72, 24.23], [2.7, 3.71, 22.34], [0.77, 5.58, 22.35], [2.81, 5.58, 20.45], [0.74, 3.7, 20.46], [2.77, 3.74, 18.59], [0.88, 5.58, 18.65], [2.7, 9.29, 27.97], [0.73, 7.43, 27.97], [2.7, 7.43, 26.1], [0.73, 9.29, 26.1], [2.7, 9.29, 24.23], [0.73, 7.43, 24.23], [2.7, 7.44, 22.34], [0.71, 9.3, 22.33], [2.64, 9.29, 20.41], [0.74, 7.45, 20.46], [2.77, 7.41, 18.59], [0.63, 9.27, 18.52]], "largest_force_eV_per_A": 0.022}, "run_times": ["structure search with the learned potential PET-MAD and D3 (84 atoms): 83 s on 16 vCPUs (AMD EPYC).", "r²SCAN+rVV10 relaxation of a slab in our DFT code, 3 runs (36 to 84 atoms): 49 to 691 s each on 16 vCPUs (AMD EPYC).", "r²SCAN+rVV10 single point of a slab in our DFT code (84 atoms): 287 s on 60 vCPUs (Intel Xeon).", "r²SCAN+rVV10 single point of a slab in our DFT code, 2 runs (36 to 48 atoms): 58 to 141 s each on 16 vCPUs (AMD EPYC)."]}